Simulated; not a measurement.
{"formula": "Mg4SiS6", "space_group": "Cc", "property": "electronic permittivity and Born charges", "method": {"name": "HSE06 perturbation theory, with the ions held, on the structure from r²SCAN", "program": "dft", "known_error": "In our tests of HSE06 on 19 crystals without moments, the electronic permittivity was typically 2% from the measured one, and at worst 35% too low."}, "notes": ["The indices and the reflectance, at normal incidence, hold well below the gap and above the vibrations, and the polarisability is by Clausius and Mossotti's relation. A single permittivity is a mean over directions, and the single index and the reflectance follow from the mean electronic permittivity. The principal indices are listed lowest first, and the birefringence is their spread.", "Tensors have x along a and y in the plane of a and b, and a Born tensor is that of the atom at its site's listed position, with a row for each direction of the field. An element's sites are numbered in the structure's order.", "The structure's stability wasn't tested in HSE06.", "The remaining notes are on the crystal's structure and ground state.", "The gap in r²SCAN is typically 20 to 30% too narrow, by our tests."], "caution": "Some of these results are doubtful; see the notes after them.", "structure": {"cell": {"a": 12.115, "b": 6.878, "c": 12.183, "beta": 110.7}, "sites": [["Mg", "4a", 0, 0.0857, 0], ["Mg", "4a", 0.1338, 0.3139, 0.3487], ["Mg", "4a", 0.3211, 0.385, 0.6918], ["Mg", "4a", 0.3477, 0.1105, 0.0028], ["Si", "4a", 0.0698, 0.2233, 0.7528], ["S", "4a", 0.1182, 0.472, 0.6771], ["S", "4a", 0.1373, 0.032, 0.206], ["S", "4a", 0.1434, 0.2693, 0.9368], ["S", "4a", 0.3236, 0.2433, 0.5073], ["S", "4a", 0.3843, 0.2693, 0.1959], ["S", "4a", 0.4514, 0.277, 0.8871]], "relaxed_in": "r²SCAN", "starting_structure": "a calculated one from the Alexandria database"}, "values": {"electronic_permittivity": 4.18, "refractive_index": 2.04, "principal_refractive_indices": [2.025, 2.051, 2.055], "birefringence": 0.03, "reflectance_below_the_gap": 0.118, "electronic_polarisability_Å3_per_formula_unit": 29.2, "electronic_permittivity_tensor": [[4.14, 0, 0.06], [0, 4.21, 0], [0.06, 0, 4.18]], "born_charges_e": [{"site": "Mg1", "mean": 2.04, "tensor": [[1.98, 0.02, -0.24], [-0.04, 1.91, -0.06], [-0.17, -0.04, 2.22]]}, {"site": "Mg2", "mean": 2.15, "tensor": [[1.99, 0.1, 0.11], [0.08, 2.5, 0.05], [0.02, 0, 1.96]]}, {"site": "Mg3", "mean": 2.02, "tensor": [[2.2, 0.26, 0.01], [0.19, 1.79, 0.08], [-0.07, 0.02, 2.09]]}, {"site": "Mg4", "mean": 2.13, "tensor": [[2.09, 0.12, 0.25], [0.15, 2.12, 0.04], [0.27, -0.11, 2.17]]}, {"site": "Si", "mean": 2.56, "tensor": [[2.38, 0.14, 0.15], [0.06, 2.75, 0.06], [0.29, 0.16, 2.55]]}, {"site": "S1", "mean": -1.75, "tensor": [[-1.79, -0.33, 0.1], [-0.36, -2.05, 0.09], [0.12, 0.13, -1.4]]}, {"site": "S2", "mean": -1.79, "tensor": [[-1.29, -0.24, 0.06], [-0.21, -2.28, 0.19], [0.03, 0.16, -1.8]]}, {"site": "S3", "mean": -1.79, "tensor": [[-1.58, -0.11, -0.06], [-0.14, -1.53, 0.08], [-0.1, 0.12, -2.27]]}, {"site": "S4", "mean": -1.93, "tensor": [[-1.9, -0.07, -0.14], [-0.07, -2.0, -0.15], [-0.17, -0.12, -1.89]]}, {"site": "S5", "mean": -1.74, "tensor": [[-2.06, 0.28, -0.41], [0.25, -1.49, -0.2], [-0.41, -0.21, -1.67]]}, {"site": "S6", "mean": -1.9, "tensor": [[-2.02, -0.08, 0.18], [-0.08, -1.71, 0.06], [0.19, 0.08, -1.96]]}]}, "ground_state": {"method": "r²SCAN", "program": "dft", "energy_above_hull_meV_per_atom": 44, "magnetic_order": "none"}, "notes_on_the_results": {"notes": ["Those differ slightly, which adds to the error of any difference between the runs, and can by itself fail a check.", "The field's k-mesh was a little too coarse. So HSE06's response is corrected by two thirds of the change that r²SCAN shows from that mesh to a converged one, since HSE06's electronic permittivity changed by about that share in our tests. Uncorrected, the mean electronic permittivity is 4.12."]}, "run_times": {"this_property": ["HSE06 single point (22 atoms, 9 k-points): 33 s on 16 vCPUs (Intel Xeon).", "HSE06 DFPT permittivity and Born charges with their ground state (22 atoms, 9 k-points): 8.3 min on 32 vCPUs (Intel Xeon).", "r²SCAN DFPT permittivity and Born charges with their ground state (22 atoms, 9 k-points): 83 s on 16 vCPUs (Intel Xeon).", "r²SCAN DFPT permittivity and Born charges with their ground state (22 atoms, 24 k-points, further k-points of its own for the field's response): 5 s on one H100 GPU.", "Together these used 5.0 vCPU-hours and 5 s of an H100."]}}